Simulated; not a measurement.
{"fragment": "SiCl", "formula": "SiCl", "face": "Rh(211)", "about": "Part of a network of reactions for the thermal atomic layer deposition of Rh on itself. The slab was cut from the crystal at rev-vdW-DF2's lattice (a = 3.811 Å), and is 8.4 Å thick, with its lowest 50% of atoms held. It has (111) terraces three atoms wide, between (100) steps. In rev-vdW-DF2's tests of this slab with Cl, CO and an adatom, a finer k-mesh than the energies' moved an energy of adsorption by up to 0.02 eV (1.3%), a wider cell (where the site was the same) by 0.006 eV (0.4%), and more held layers by 0.03 eV (1.7%), where the percentages are of those energies' mean size. The clean slab has no moment in rev-vdW-DF2, but r²SCAN+rVV10 has a magnetic state that is 2 meV an atom lower, which isn't used.", "method": "Plane-wave PAW DFT. rev-vdW-DF2 made the structures and vibrations, from starts that learned potentials proposed, and r²SCAN+rVV10, optB88-vdW and RPBE are single points on those structures. optB88-vdW is close kin to rev-vdW-DF2, so their agreement shows little, and RPBE has no dispersion, so it binds large fragments too weakly. A star marks what is adsorbed. Each fragment is alone in its cell on a clean face, where a film that grows is crowded and rough. Energies are electronic, with no zero-point energy unless they say so. The slab is Rh72, with its lowest 36 atoms held, in a cell of 1.07 nm² by 25 Å, with a dipole correction. Its k-mesh is 2×2 shifted for structures and 3×3 for energies, which are extrapolated from a Gaussian smearing of 0.2 eV. Each energy had a search for lower electronic states. rev-vdW-DF2's also tested for a magnet, and the other methods have spin only where it found one. Free molecules and solids were relaxed in rev-vdW-DF2 too, in cells and meshes of their own, and each method has one cutoff for them and the slab. Atoms count as bonded within 1.22 times the sum of their covalent radii plus 0.1 Å, and hollows of different stacking aren't told apart. Wavenumbers are with the slab held still, so by the reduced mass the stretch of a bond to one of its atoms is too low, by up to about half where that atom is much the lighter.", "search": "The learned potential PET-MAD relaxed 40 starts, which were made by docking it at random sites. It then tried 16 changes to the lowest. Another learned potential relaxed 48 more starts. DFT relaxed 2 of the proposed structures.", "known_errors": ["Against 9 binding energies of H, O and small molecules on Ru, Rh and Ir, derived from measurements, the mean absolute error was 0.33 eV (29% of the mean size) in rev-vdW-DF2, 0.49 (43%) in r²SCAN+rVV10, 0.33 (29%) in optB88-vdW and 0.29 (25%) in RPBE. In rev-vdW-DF2, all of them were too strong. RPBE's error is mostly that of NH₃ and two alkanes, which it binds too weakly or not at all. In rev-vdW-DF2, 7 differences between them of over 0.2 eV (0.61 on average) were 25% off, and 100% had the right sign. So rev-vdW-DF2 missed our pass mark (0.2 eV and 25%, with differences under 50% off and 85% right in sign). Trends between faces are barely tested. No measured case had a halogen, a precursor or a large ligand, or was on Mo or a compound.", "A random 75 early fragments were searched again, about three times as hard and from another seed. In rev-vdW-DF2 that found a state over 0.1 eV lower (3% of a mean formation energy) in 6 of them, by at most 0.8 eV. The larger ones among them had had about 50 to 65 starts on PET-MAD, where later ones have 112."], "first_starts_that_became_something_else_on_PET-MAD": {"Cl* + Si*": 7}, "formation_energy_eV": {"reaction": "SiH4(g) + HCl(g) → SiCl* + 2.5 H2(g)", "rev-vdW-DF2": -3.66, "r²SCAN+rVV10": -3.98, "optB88-vdW": -3.52, "RPBE": -2.98, "range": "1.00 eV, 28% of their mean size (0.46 eV without RPBE)", "signs": "agree"}, "in_rev-vdW-DF2": {"bonded": "Si to 5 Rh", "bonds_to_the_slab_Å": {"Si1–Rh(s)": [2.37, 2.37, 2.41, 2.41, 2.82]}, "own_bonds_Å": {"Si1–Cl2": 2.08}, "bader_charge_e": 0.56, "bader_charges_e": {"Si1": 1.28, "Cl2": -0.72}, "work_function_eV": {"clean": 5.15, "with_it": 5.32}, "d_band_centre_of_the_bonded_atoms_when_clean_eV": -1.76, "largest_move_of_a_slab_atom_Å": 0.05, "wavenumbers_cm-1": "57 61 188 237 251 527", "poses_and_their_eV_above_it_on_the_structures_mesh": [["Si to 5 Rh", 0.0], ["Si to 3 Rh", 0.71]], "structure_Å": "Si1 0.00 0.00 0.53; Cl2 0.58 0.72 2.40; Rh(s) -0.85 1.16 -1.36; Rh(s) 1.30 -0.60 -1.36; Rh(s) 1.61 1.98 -0.67; Rh(s) -2.27 -0.63 0.03; Rh(s) -0.17 -2.35 0.03"}, "run_times": ["a search for a fragment's poses with the learned potential PET-MAD (74 atoms): 131 s on 16 vCPUs (AMD EPYC).", "relaxations with a learned potential, and not DFT (74 atoms): 7 s on one shared H100.", "rev-vdW-DF2 relaxation of a slab, 3 runs (72 to 74 atoms): 34 to 66 s each on 16 vCPUs (AMD EPYC).", "rev-vdW-DF2 single point on a slab, with a search for lower electronic states, 3 runs (72 to 74 atoms): 25 to 1,048 s each on 16 vCPUs (AMD EPYC, Intel Xeon).", "r²SCAN+rVV10 single point on a slab, with a search for lower electronic states, 2 runs (72 to 74 atoms): 122 to 257 s each on 16 vCPUs (AMD EPYC, Intel Xeon).", "optB88-vdW single point on a slab, with a search for lower electronic states, 2 runs (72 to 74 atoms): 38 to 64 s each on 16 vCPUs (AMD EPYC, Intel Xeon).", "RPBE single point on a slab, with a search for lower electronic states, 2 runs (72 to 74 atoms): 29 to 40 s each on 16 vCPUs (AMD EPYC).", "rev-vdW-DF2 force constants of an adsorbate by finite differences in the DFT code (74 atoms): 207 s on 16 vCPUs (AMD EPYC)."]}